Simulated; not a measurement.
{"formula": "Mg5ZnIn2", "space_group": "I4/mmm", "property": "optical response and colour of a metal", "method": {"name": "r²SCAN", "program": "dft", "known_error": "In our tests on 21 metals, its reflectance near 633 nm missed the measured one by 4 percentage points in the median, but by 19 to 28 in copper, TiN and AuAl₂, and in an earlier test by 38 in VN."}, "notes": ["The spectrum is that of independent particles, without local fields or spin–orbit coupling. The free electrons' damping isn't calculated, but taken as 0.1 eV. The transitions between bands are smeared by 0.1 eV, and their lifetimes, which would smooth peaks and dips, are left out.", "A reflectance is a flat surface's at normal incidence, and the colour is that of its mirror reflection in daylight. They and ε are means over polarisations. The film is free-standing and has that mean ε, and the sunlight is AM1.5G. The sphere is far smaller than the wavelength, and a value for a range is a mean over photon energy.", "The lowest plasmon is taken as the first energy at which ε₁ rises through zero with an ε₂ under 2, or under 5 if that zero is sharp. The strongest peak of energy loss can lie far higher. Over 8 eV ε₁ often grazes zero, so the plasmon can be many eV wide, and another zero could have counted. Its energy hasn't been tested against measurement."], "values": {"unscreened_plasma_energy_of_free_electrons_eV": 7.85, "least_unscreened_plasma_energy_over_polarisations_eV": 6.82, "polarisation_of_plasmon_and_onset": "across c", "lowest_plasmon_eV": 11.44, "interband_onset_eV": null, "reflectance_percent": {"450 nm": 87, "550 nm": 88, "633 nm": 88, "650 nm": 88}, "permittivity_at_633_nm": {"ε1": -36, "ε2": 16}, "interband_ε2": {"0.5 eV": 143, "0.75 eV": 53, "1 eV": 23, "1.25 eV": 36, "1.5 eV": 47, "2 eV": 14, "3 eV": 4.6, "5 eV": 0.94}, "plasmonic_quality_−ε1/ε2_at_633_nm": 2.3, "colour_CIELAB": {"L*": 95, "a*": 0, "b*": 0, "C*": 0}, "sunlight_absorbed_by_an_opaque_piece_percent": 13, "daylight_through_a_10_nm_film_percent": 18, "width_of_hyperbolic_range_eV": 0.0, "absorption_of_a_small_sphere_in_water_um2_per_um3": {"400 to 700 nm": 5.4, "700 to 1350 nm": 1.6}, "mean_interband_ε2_from_800_to_2500_nm": 51}, "structure": {"cell": {"a": 4.437, "c": 17.376}, "sites": [["Mg", "2a", 0, 0, 0], ["Mg", "8g", 0, 0.5, 0.1197], ["Zn", "2b", 0, 0, 0.5], ["In", "4e", 0, 0, 0.2486]], "relaxed_in": "r²SCAN", "starting_structure": "a calculated one from the Alexandria database"}, "ground_state": {"method": "r²SCAN", "program": "dft", "energy_above_hull_meV_per_atom": 70, "magnetic_order": "none"}, "notes_on_the_results": {"notes": ["The free electrons' plasma energy is 7.85 eV (8.3 across c and 6.8 along c). The plasmon is given for light polarised across c, where the crystal conducts best. With the transitions between bands, the lowest plasmon lies at 11.44 eV, where that polarisation's ε₁ rises through zero and ε₂, with the free electrons' part, is 0.13.", "Up to 8 eV, the mean ε₂ of the transitions between bands has a local peak of 55 at 1.4 eV. For light polarised across c, the ε₂ of the transitions between bands is already over 1 at 0.3 eV, the lowest energy that is looked at, so no onset is given. A clear window, in which it stays under 1 just above the plasmon, is looked for only where the plasmon lies under 5 eV.", "At 633 nm, depending on the polarisation, it reflects 89% across c and 87% along c, a contrast of 2 points.", "The absorption of a small sphere of it in water has no strong, clear peak between 0.5 and 5 eV, but rises to 144 μm² per μm³ by 5 eV. The sphere's plasmon needs ε₁ near −3.5 and a small ε₂."]}, "run_times": {"this_property": ["r²SCAN single point with independent-particle optics (8 atoms, 400 k-points, 200-point k-mesh for the optics, 96 bands, k·p interpolation between the k-points): 67 s on 4 vCPUs (AMD EPYC)."]}}